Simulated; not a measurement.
{"formula": "TlAc3O3", "space_group": "C2/m", "property": "Bader charges", "method": {"name": "r²SCAN+rVV10, with Bader's analysis of the density", "program": "our DFT code", "known_error": "In our tests on over 100 crystals, our DFT code's and VASP's mean charges of an element differed by 0.01 e in the median, and by about 0.3 e at most, in perchlorates, where our DFT code's match a calculation with all the electrons."}, "notes": ["A Bader charge is not an oxidation state: in a salt it's usually smaller, and in an alloy it also counts how the atoms share the space.", "Our own script averages the atoms' charges, and gives any maximum of the density on a bond between two like atoms of a non-metal or metalloid to those atoms.", "Electrons between the atoms, as in an electride, count as an atom's unless the density has a maximum there.", "The values leave out spin–orbit coupling."], "structure": {"cell": {"a": 15.298, "b": 4.162, "c": 12.982, "beta": 122.48}, "sites": [["Tl", "4i", 0.1011, 0, 0.1541], ["Ac", "4i", 0.1544, 0, 0.7003], ["Ac", "4i", 0.3753, 0, 0.6054], ["Ac", "4i", 0.3765, 0, 0.0636], ["O", "4i", 0.1756, 0, 0.517], ["O", "4i", 0.1925, 0, 0.9045], ["O", "4i", 0.4365, 0, 0.3112]], "relaxed_in": "r²SCAN+rVV10", "starting_structure": "a calculated one from the Alexandria database"}, "values": {"mean_charges_e": {"Tl": -1.52, "Ac": 2.0, "O": -1.49}, "mean_basin_volumes_Å3": {"Tl": 46.0, "Ac": 25.9, "O": 16.8}}, "ground_state": {"method": "r²SCAN+rVV10", "program": "our DFT code", "energy_above_hull_meV_per_atom": 17, "magnetic_order": "none"}, "notes_on_the_results": {"notes": ["The remaining notes are on the crystal's structure and ground state.", "Spin–orbit coupling takes the ground state's density of states at the Fermi level from 0.23 to 0.15 per eV per atom."]}, "run_times": {"this_property": ["Our DFT code, r²SCAN+rVV10 single point with Bader charges (14 atoms, 288 k-points): 19 s on 16 vCPUs (AMD EPYC)."]}}